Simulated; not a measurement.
{"formula": "(C4H4N2)(C2I2F4)", "space_group": "P-1", "property": "electric field gradients and quadrupole couplings", "method": {"name": "r²SCAN+rVV10", "program": "dft", "known_error": "In our tests on 74 crystals, 83 quadrupole couplings of various elements lay typically 10% from the measured ones, and within 25% four times in five, though small ones can be far off."}, "notes": ["The gradients are for atoms at rest. Vzz is the tensor's principal value of largest size. A coupling is the size of eQVzz/h, for the isotope's tabulated quadrupole moment Q (Stone, IAEA, INDC(NDS)-0833, 2021). A site's number counts its element's sites in the structure's order.", "Spin–orbit coupling is left out, which can move the gradients at and beside I. In our tests it moved some heavy elements' by next to nothing, and Bi's in Bi₂Se₃ by over half.", "Our tests had no ²H, and no ¹⁴N in a molecule. Where water or a CH₃, NH₃ or NH₄ group turns, a measured coupling is an average, and can be far smaller.", "The remaining notes are on the crystal's structure and ground state.", "In a crystal of molecules, the gap in r²SCAN+rVV10 was typically 35 to 45% narrower than by G₀W₀ in our tests."], "caution": "Some of these results are doubtful; see the notes after them.", "structure": {"cell": {"a": 6.19, "b": 6.251, "c": 7.39, "alpha": 106.9, "beta": 109.63, "gamma": 93.26}, "sites": [["C", "2i", 0.0092, 0.3819, 0.0105], ["C", "2i", 0.3628, 0.0764, 0.601], ["C", "2i", 0.4315, 0.1963, 0.4924], ["H", "2i", 0.2508, 0.1399, 0.6829], ["H", "2i", 0.3723, 0.355, 0.4863], ["N", "2i", 0.431, 0.8797, 0.6084], ["I", "2i", 0.2016, 0.7057, 0.8282], ["F", "2i", 0.0598, 0.7732, 0.1774], ["F", "2i", 0.2339, 0.3751, 0.1101]], "relaxed_in": "r²SCAN+rVV10", "starting_structure": "a measured one from the Crystallography Open Database"}, "values": {"sites": {"C1": {"Vzz_1e21_V_per_m2": 3.28, "asymmetry": 0.92}, "C2": {"Vzz_1e21_V_per_m2": 3.07, "asymmetry": 0.64}, "C3": {"Vzz_1e21_V_per_m2": 3.0, "asymmetry": 0.63}, "H1": {"Vzz_1e21_V_per_m2": 2.77, "asymmetry": 0.07, "isotope": "2H", "quadrupole_coupling_size_MHz": 0.192, "highest_NQR_line_MHz": 0.147}, "H2": {"Vzz_1e21_V_per_m2": 2.81, "asymmetry": 0.07, "isotope": "2H", "quadrupole_coupling_size_MHz": 0.194, "highest_NQR_line_MHz": 0.149}, "N": {"Vzz_1e21_V_per_m2": -9.44, "asymmetry": 0.48, "isotope": "14N", "quadrupole_coupling_size_MHz": 4.66, "highest_NQR_line_MHz": 4.05}, "I": {"Vzz_1e21_V_per_m2": 125, "asymmetry": 0.01, "Vzz_axis": "towards a neighbouring C", "isotope": "127I", "quadrupole_coupling_size_MHz": 2085, "highest_NQR_line_MHz": 625}, "F1": {"Vzz_1e21_V_per_m2": 27.7, "asymmetry": 0.04}, "F2": {"Vzz_1e21_V_per_m2": 27.8, "asymmetry": 0.05}}}, "ground_state": {"method": "r²SCAN+rVV10", "program": "dft", "energy_above_hull_meV_per_atom": 342, "magnetic_order": "none"}, "notes_on_the_results": {"notes": ["By Löwdin's projections, I's p orbital along the axis of Vzz holds 1.03 electrons, and the two across it 1.95 each on average. These counts move charge from anions to cations, so they compare only between sites with like neighbours, and to about 0.03 electron. In our tests such counts followed large changes of a gradient, but not always those of about 10%.", "Where the asymmetry is near 1, Vzz's sign and axis say little.", "The remaining notes are on the crystal's structure and ground state.", "Its volume ends 7% smaller than in the measured structure from which it began. The calculation leaves out thermal and zero-point expansion."]}, "run_times": {"this_property": ["r²SCAN+rVV10 single point with electric field gradients (18 atoms, 180 k-points): 11 s on 16 vCPUs (Intel Xeon).", "r²SCAN+rVV10 single point (18 atoms, 180 k-points): 17 s on 16 vCPUs (AMD EPYC).", "Together these used 7.5 vCPU-minutes."]}}